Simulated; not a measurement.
{"formula": "ScB12", "space_group": "Fm-3m", "property": "orbital make-up of the electronic states", "method": {"name": "r²SCAN, with Löwdin's projections of the states", "program": "our DFT code", "known_error": "In our tests on 61 crystals, our DFT code and VASP agreed within 0.05 eV on a centre and 1 point on a share nine times in ten, but another choice of orbitals often changes a share by 10 to 60% of itself, and typically moves a centre by 0.1 eV, or by 0.3 for an early metal's d and 0.7 for a metal's p."}, "notes": ["Our DFT code projects the states on free atoms' orbitals, made orthogonal by Löwdin's method, and our own script averages over energy, so counts and shares are approximate.", "A shell's centre is the mean energy of the middle 80% of its filled states, over all its element's atoms, and its marks are the means around their 10% and 90% points. Its count includes its share of the bonds, so a formally empty shell has one too.", "Energies are from the Fermi level, and states are counted down to −17 eV. A shell may have gaps between its marks, so its centre is a mean and needn't be a level. Weight in a distant band can pull a mark far out, and the centre too.", "Densities of states are of both spins, and are converged to about 5%, except beside narrow peaks and in dips. Those at the Fermi level are averaged over about 0.1 eV, so beside a steep edge they take in its tail.", "The rest of the states lies in shells that aren't named, such as most elements' outer s, or in no orbital, as between the atoms. Most metals' empty p shells aren't projected on, so their neighbours' counts and shares take in part of that weight.", "The d shell of Sc is wide enough to take in part of the neighbours' states, so its weight in the filled states and at the Fermi level can be too high."], "values": {"filled_shells": {"Sc 3d": {"electrons_per_atom": 1.6, "centre_eV": -3.49, "lower_mark_eV": -9.1, "upper_mark_eV": -0.6}, "B 2p": {"electrons_per_atom": 2.4, "centre_eV": -5.3, "lower_mark_eV": -11.3, "upper_mark_eV": -1.8}}, "states_at_the_fermi_level_per_eV_per_atom": 0.078, "mean_states_per_eV_per_atom_in_ranges_from_the_fermi_level": {"−1.5 to 0 eV": 0.1, "−0.3 to 0 eV": 0.074, "0 to 0.3 eV": 0.084, "0 to 1.5 eV": 0.1}, "shares_at_the_fermi_level_percent": {"B 2p": 66, "Sc 3d": 31, "the rest": 4}, "states_at_the_fermi_level_per_eV_per_atom_of_its_element": {"Sc 3d": 0.31, "B 2p": 0.056}}, "structure": {"cell": {"a": 7.4}, "sites": [["Sc", "4a", 0, 0, 0], ["B", "48i", 0.5, 0.1693, 0.1693]], "relaxed_in": "r²SCAN", "starting_structure": "a measured one from the Crystallography Open Database"}, "ground_state": {"method": "r²SCAN", "program": "our DFT code", "energy_above_hull_meV_per_atom": 0, "magnetic_order": "none"}, "notes_on_the_results": {"notes": ["Within 1.5 eV of the Fermi level the density of states, per eV and atom and averaged over about 0.1 eV, is highest (0.22) at the lower end of that range. Within 1.5 eV of the Fermi level it is lowest (0.053) at −0.80 eV."]}, "run_times": {"this_property": ["Our DFT code, r²SCAN single point with density of states (13 atoms, 8×8×8 k-mesh, 15×15×15 k-mesh for the density of states): 8 s on 4 vCPUs (AMD EPYC)."]}}